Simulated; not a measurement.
{"formula": "Gd2W2O9", "space_group": "P-1", "property": "band gap and magnetic moments under pressure", "method": {"name": "r²SCAN, from cells of slightly less and more volume with the shape and atoms relaxed, at 0 K", "program": "dft", "known_error": "In our tests of r²SCAN on nine mostly stiff crystals without moments, the gap's dE/d ln V was on average 1.0 eV from the measured one and its dE/dP 7 meV per GPa, though a soft crystal's error per GPa can be many times that, and those tests say nothing of a magnet's slopes."}, "notes": ["The slopes leave out spin–orbit coupling, which can change them.", "The remaining notes are on the crystal's structure and ground state.", "In a wide-gap oxide of Ti, V, Nb, Ta, Mo or W, the gap in r²SCAN is typically 0 to 15% below the measured edge of absorption, by our tests.", "r²SCAN can choose the wrong magnetic order, or give one to a crystal that really has none."], "caution": "Some of these results are doubtful; see the notes after them.", "structure": {"cell": {"a": 6.753, "b": 7.064, "c": 7.338, "alpha": 71, "beta": 84.47, "gamma": 82.85}, "sites": [["Gd", "2i", 0.1161, 0.283, 0.3842], ["Gd", "2i", 0.3503, 0.7382, 0.8437], ["W", "2i", 0.2262, 0.2657, 0.945], ["W", "2i", 0.3421, 0.7939, 0.3635], ["O", "2i", 0.0017, 0.7591, 0.9049], ["O", "2i", 0.1399, 0.6444, 0.3722], ["O", "2i", 0.1706, 0.4888, 0.7476], ["O", "2i", 0.184, 0.9085, 0.5404], ["O", "2i", 0.2339, 0.0611, 0.8499], ["O", "2i", 0.3157, 0.4285, 0.0892], ["O", "2i", 0.3519, 0.0662, 0.2165], ["O", "2i", 0.4633, 0.3007, 0.4689], ["O", "2i", 0.4694, 0.738, 0.1432]], "relaxed_in": "r²SCAN", "starting_structure": "a calculated one from the Materials Project"}, "values": {"gap_slope_with_pressure_meV_per_GPa": -4.4, "gap_slope_with_log_volume_eV": 0.51, "least_direct_gap_slope_with_log_volume_eV": 0.57, "log_moment_slope_with_log_volume": 0.01, "hydrostatic_bulk_modulus_GPa": 116}, "ground_state": {"method": "r²SCAN", "program": "dft", "energy_above_hull_meV_per_atom": 22, "band_gap_eV": 3.44, "band_gap_with_spin_orbit_eV": 3.41, "magnetic_order": "antiferromagnetic", "kind_of_order_is_decided_in_this_method": false}, "notes_on_the_results": {"notes": ["With 2% less and more volume (steps of 0.02 in ln V), and the shape and atoms relaxed, in the same magnetic order, the pressure changes by +2.41 and −2.22 GPa, which is a bulk modulus of 116 GPa. Each 1% of volume changes a by 0.24%, b by 0.30% and c by 0.44%, and the angles too.", "The r²SCAN gap changes by −10 meV when squeezed and by +11 meV when stretched, so dE/d ln V is 0.51 eV and dE/dP is −4.4 meV per GPa.", "The least direct gap changes by −11 meV when squeezed and by +12 meV when stretched, so its dE/d ln V is 0.57 eV and its dE/dP is −4.9 meV per GPa.", "The integral of the spin density's size, which is 1.09 μB per atom, changes by −0.02% when squeezed and by +0.02% when stretched, so d ln m/d ln V is 0.01.", "A slope of under 1 eV in the volume is within the method's error, so even its sign is unsure.", "The remaining notes are on the crystal's structure and ground state.", "Another structure of this formula, one from the Materials Project in space group P2_1/c, lies 22 meV per atom below the crystal.", "The magnetic order is undecided, since the lowest states are too close to rank with confidence."]}, "run_times": {"this_property": ["r²SCAN relaxation in a fixed cell, 11 runs (26 atoms, 120 k-points, spin-polarised): from 2.5 min (4 steps) to 4.7 min (7 steps) on 16 vCPUs (AMD EPYC), summing to 37 min.", "r²SCAN single point with band energies, 3 runs (26 atoms, 120 k-points, spin-polarised): from 40 s (bands at 38 k-points) to 73 s (bands at 39 k-points) on 16 vCPUs (AMD EPYC), summing to 3.0 min.", "Together these used 11 vCPU-hours."]}}